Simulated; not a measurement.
{"material": "GaN with Mg on 8.33% of the cation sites and Hf on 8.33% of the cation sites, as a (0001) film at -2% biaxial strain", "series": ["GaN with 4 Mg on cation sites and 4 X on cation sites, in a cell of 48 formula units, as a film at -2% strain: the element X changes", "GaN with 4 Mg on cation sites and 4 Hf on cation sites, in a cell of 48 formula units, as a film: the strain changes", "GaN with 4 X on cation sites and 4 Hf on cation sites, in a cell of 48 formula units, as a film at -2% strain: the element X changes", "GaN with n Mg on cation sites and n Hf on cation sites, in a cell of 48 formula units, as a film at -2% strain: the number n changes"], "method": "Plane-wave PAW DFT in our DFT code, with static nuclei, in a neutral periodic cell of 48 formula units, Ga40Mg4Hf4N48. Structures were searched with the learned potential PET-MAD, which also proposed the steps, and relaxed on r²SCAN+rVV10's forces at the k-point (¼, ¼, ¼). Values in r²SCAN, PBEsol and LDA are each relaxed again in that functional, on its own lattice, and HSE06's are single points on the r²SCAN+rVV10 structures. Energies, gaps and charges are taken on four k-points that include Γ, after a search for lower electronic states, which also tries spin in the main method, and in the others if the gap is narrow. A gap is between the last filled and the first empty level there, a defect's included. The smooth cutoff is centred at 570 eV, or 510 eV in HSE06. The film is a bulk cell with no surfaces, whose plane is held at this strain from the same composition's stress-free wurtzite phase (positive is tensile). Its height is free. The cations are in one fixed quasi-random arrangement. Coordinations are Hoppe's effective ones, with their weighted bond lengths. The layered structure is the wurtzite's own cell, relaxed with each column's mean buckling held at zero, so it needn't be a minimum. Two cells' levels are lined up by the mean electrostatic potential at their N atoms. There is no vibrational, surface or interface energy.", "known_errors": ["The checks against measurements give mean differences, for r²SCAN+rVV10 unless another method is named. Our marks were set beforehand. A value's is in brackets, and changes between compositions or stresses have to be within 50% of their size, with 80% going the right way.", "The lattice constant a, against AlScN and GaScN films: 0.8% off on 13 values (mark 1%); the changes are 31% off; 9 of 9 go the right way. This met our marks.", "The ratio c/a, against AlScN, AlBN, GaScN and ZnMgO films: 0.9% off on 20 values (mark 1.5%); the changes are 33% off; 12 of 12 go the right way. This met our marks.", "The HSE06 gap, against AlScN, AlBN, AlYN and ZnMgO films: 12% off on 13 values (mark 10%); the changes are 39% off; 7 of 8 go the right way. This missed our marks.", "The dopant's share past which rock salt is lower than wurtzite, against where it first appears in films: 33% off on 4 values (mark 25%). This missed our marks. It's 49% against 35 to 40% in AlScN, 37% against 58% in ZnMgO, and 19% against 30% in AlCrN.", "Other dopants weren't checked, nor the effects of vacancies or strain.", "VASP's r²SCAN+rVV10 differs by 1% on 7 energies (of 339 meV per formula unit on average).", "In undoped crystals, on 33 energies (of 350 meV per formula unit on average), the differences from the RPA are 3% for r²SCAN+rVV10, 5% for r²SCAN, 9% for PBEsol, 6% for LDA and 4% for HSE06.", "A doped cell's stress-free phases are searched twice, the second time harder. So a lower form may remain.", "Another quasi-random arrangement of the dopants changed 36 energies between phases by 5% on average, and 27 meV per formula unit at most."], "energy_over_the_wurtzite_phase_meV_per_formula_unit": {"layered hexagonal (held flat)": {"r²SCAN+rVV10": 551.0, "r²SCAN": 538.4, "PBEsol": 523.7, "LDA": 551.4, "HSE06": 548.0, "methods_agree_on_the_sign": "yes"}}, "lowest_of_these": {"r²SCAN+rVV10": "wurtzite", "r²SCAN": "wurtzite", "PBEsol": "wurtzite", "LDA": "wurtzite", "HSE06": "wurtzite"}, "changes": {"from": "GaN with Mg on 8.33% of the cation sites and Hf on 8.33% of the cation sites, as a (0001) film at 0% biaxial strain", "the layered hexagonal (held flat) phase's energy over the wurtzite phase's, in meV per formula unit": {"r²SCAN+rVV10": 111.8, "r²SCAN": 102.4, "PBEsol": 106.1, "LDA": 114.3, "HSE06": 104.9, "methods_agree_on_the_sign": "yes"}, "the wurtzite phase's gap, in eV": {"r²SCAN+rVV10": 0.03, "r²SCAN": 0.04, "PBEsol": 0.02, "LDA": 0.02, "HSE06": 0.05, "methods_agree_on_the_sign": "too close to tell"}, "the wurtzite phase's last filled and first empty levels, in eV": {"HSE06": [0.07, 0.11]}}, "phases": {"wurtzite": {"search": "PET-MAD relaxed 17 starts, of which 17 kept this phase, and r²SCAN+rVV10 refined 1.", "r²SCAN+rVV10": {"a_A": 3.164, "c_A": 5.258, "c_over_a": 1.662, "mean_u": 0.3742, "least_and_most_buckling_of_a_column_A": [0.53, 0.71], "volume_per_cation_site_A3": 22.79, "by_element": {"Ga": {"coordination": 4.0, "bond_A": 1.932, "bader_charge_e": 1.66}, "Mg": {"coordination": 4.0, "bond_A": 2.031, "bader_charge_e": 1.69}, "Hf": {"coordination": 4.0, "bond_A": 2.025, "bader_charge_e": 2.32}, "N": {"coordination": 3.9, "bond_A": 1.946, "bader_charge_e": -1.72}}, "mean_stress_in_the_plane_GPa": -8.3}, "r²SCAN": {"a_A": 3.171, "c_A": 5.268}, "PBEsol": {"a_A": 3.169, "c_A": 5.269}, "LDA": {"a_A": 3.139, "c_A": 5.223}, "gap_eV": {"r²SCAN+rVV10": 2.3, "r²SCAN": 2.31, "PBEsol": 1.82, "LDA": 2.03, "HSE06": 3.16}}, "layered hexagonal (held flat)": {"r²SCAN+rVV10": {"a_A": 3.164, "c_A": 5.191, "c_over_a": 1.641, "mean_u": 0.5, "least_and_most_buckling_of_a_column_A": [0.0, 0.0], "volume_per_cation_site_A3": 22.5, "by_element": {"Ga": {"coordination": 3.1, "bond_A": 1.827, "bader_charge_e": 1.68}, "Mg": {"coordination": 3.4, "bond_A": 1.954, "bader_charge_e": 1.7}, "Hf": {"coordination": 3.9, "bond_A": 2.001, "bader_charge_e": 2.36}, "N": {"coordination": 3.1, "bond_A": 1.846, "bader_charge_e": -1.74}}, "mean_stress_in_the_plane_GPa": -28.7}, "r²SCAN": {"a_A": 3.171, "c_A": 5.264}, "PBEsol": {"a_A": 3.169, "c_A": 5.223}, "LDA": {"a_A": 3.139, "c_A": 5.161}, "gap_eV": {"r²SCAN+rVV10": 2.18, "r²SCAN": 2.13, "PBEsol": 1.67, "LDA": 1.89, "HSE06": 2.98}, "last_filled_and_first_empty_levels'_shifts_from_the_wurtzite_phase_eV": {"HSE06": [0.2, 0.03]}}}, "r²SCAN+rVV10_structure_of_the_wurtzite_phase": {"cell_A": [[9.492, 0.0, 0.0], [0.0, 10.96, 0.0], [0.0, 0.0, 10.516]], "fractional_positions": {"Ga": "0.9986 0.9995 0.9975; 0.1666 0.2470 0.9978; 0.0020 0.1624 0.2508; 0.1649 0.4088 0.2495; 0.0002 0.9988 0.5013; 0.1657 0.2442 0.5021; 0.0000 0.1656 0.7497; 0.1666 0.4136 0.7509; 0.0036 0.5014 0.9944; 0.1618 0.7544 0.9945; 0.0005 0.6710 0.2540; 0.1636 0.9238 0.2520; 0.9977 0.5006 0.5076; 0.1615 0.7579 0.5049; 0.0012 0.6681 0.7484; 0.1666 0.9187 0.7494; 0.3339 0.9997 0.9970; 0.5017 0.2485 0.9982; 0.3324 0.1668 0.2502; 0.5001 0.4054 0.2501; 0.5013 0.2427 0.5027; 0.3349 0.1636 0.7494; 0.3331 0.4949 0.9986; 0.4996 0.7546 0.9893; 0.5010 0.9282 0.2539; 0.5026 0.7581 0.5085; 0.4982 0.9188 0.7495; 0.8319 0.2463 0.9929; 0.6660 0.1605 0.2520; 0.6679 0.9985 0.5019; 0.8336 0.2453 0.5058; 0.6647 0.1658 0.7496; 0.8335 0.4163 0.7520; 0.6636 0.4991 0.9903; 0.8369 0.7531 0.9927; 0.8350 0.9229 0.2522; 0.6707 0.4987 0.5112; 0.8362 0.7526 0.5063; 0.6677 0.6685 0.7487; 0.8348 0.9178 0.7506", "Mg": "0.3330 0.0019 0.5002; 0.4999 0.4124 0.7525; 0.3315 0.6683 0.7575; 0.6669 0.0003 0.9974", "Hf": "0.3282 0.6707 0.2357; 0.3330 0.4982 0.4988; 0.8364 0.4127 0.2486; 0.6686 0.6730 0.2509", "N": "0.9991 0.0016 0.1845; 0.1639 0.2474 0.1845; 0.9983 0.1656 0.4362; 0.1553 0.4125 0.4344; 0.9993 0.0018 0.6857; 0.1657 0.2482 0.6872; 0.0002 0.1663 0.9355; 0.1662 0.4141 0.9377; 0.0081 0.5053 0.1838; 0.1537 0.7591 0.1828; 0.9990 0.6644 0.4382; 0.1590 0.9158 0.4327; 0.0004 0.4993 0.6906; 0.1601 0.7544 0.6859; 0.0006 0.6654 0.9349; 0.1653 0.9188 0.9370; 0.3317 0.0012 0.1861; 0.5024 0.2444 0.1863; 0.3325 0.1763 0.4316; 0.5125 0.4127 0.4352; 0.3314 0.9993 0.6926; 0.4997 0.2415 0.6832; 0.3332 0.1674 0.9377; 0.4982 0.4158 0.9464; 0.3330 0.4890 0.1930; 0.5018 0.7622 0.1807; 0.3331 0.6757 0.4322; 0.5074 0.9149 0.4349; 0.3258 0.4970 0.6850; 0.5055 0.7525 0.6884; 0.3302 0.6644 0.9594; 0.4935 0.9155 0.9331; 0.6689 0.9991 0.1920; 0.8340 0.2416 0.1828; 0.6698 0.1656 0.4371; 0.8345 0.4148 0.4426; 0.6691 0.9995 0.6869; 0.8341 0.2505 0.6888; 0.6662 0.1734 0.9323; 0.8354 0.4174 0.9413; 0.6610 0.4990 0.1835; 0.8414 0.7551 0.1830; 0.6684 0.6652 0.4442; 0.8346 0.9152 0.4377; 0.6735 0.5029 0.6908; 0.8350 0.7507 0.6886; 0.6679 0.6673 0.9389; 0.8404 0.9142 0.9329"}}, "run_times": ["one phase's search with PET-MAD, and its r²SCAN+rVV10 relaxations in our DFT code, 2 runs (96 atoms): 146 to 188 s each on 8 vCPUs (AMD EPYC).", "one phase's r²SCAN+rVV10 relaxations in our DFT code as a clamped film, with starts and steps from PET-MAD (96 atoms): 145 s on 8 vCPUs (Intel Xeon).", "one route's r²SCAN+rVV10 relaxations and elastic bands in our DFT code, with starts and steps from PET-MAD (96 atoms): 831 s on 8 vCPUs (AMD EPYC 9755).", "r²SCAN+rVV10 single points in our DFT code, with a search for lower electronic states and Bader charges (96 atoms): 603 s on 8 vCPUs (AMD EPYC 9755).", "the phases, bands and saddle relaxed again in r²SCAN, in our DFT code, with steps from PET-MAD (96 atoms): 1,097 s on 8 vCPUs (AMD EPYC 9755).", "r²SCAN single points in our DFT code, with a search for lower electronic states (96 atoms): 375 s on 8 vCPUs (AMD EPYC 9755).", "the phases, bands and saddle relaxed again in PBEsol, in our DFT code, with steps from PET-MAD (96 atoms): 505 s on 8 vCPUs (AMD EPYC 9755).", "PBEsol single points in our DFT code, with a search for lower electronic states (96 atoms): 72 s on 8 vCPUs (AMD EPYC 9755).", "the phases, bands and saddle relaxed again in LDA, in our DFT code, with steps from PET-MAD (96 atoms): 777 s on 8 vCPUs (AMD EPYC 9755).", "LDA single points in our DFT code, with a search for lower electronic states (96 atoms): 103 s on 8 vCPUs (AMD EPYC 9755).", "HSE06 single points in our DFT code, with a search for lower electronic states (96 atoms): 37 s on one H100."]}